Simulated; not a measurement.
{"formula": "TlLaTeS", "space_group": "R-3m", "property": "spin–orbit splittings at the band edges", "method": {"name": "r²SCAN with spin–orbit coupling", "program": "dft", "known_error": "In our tests on 11 semiconductors with no atom heavier than tellurium, r²SCAN's split-off energies were typically 5% under the measured ones (in Carrier and Wei, arXiv:cond-mat/0403409), while its gaps are usually too narrow, and its spin splittings have had only one test against measurement (Sakano et al., arXiv:1205.3005)."}, "notes": ["The bands, and so the gap, were made self-consistent with spin–orbit coupling, with no atom moved.", "The crystal has an inversion, which with time reversal keeps every level twofold, so no band's spins are split.", "Coordinates of k are in the reciprocal axes of the conventional cell.", "The remaining notes are on the crystal's structure and ground state.", "The gap in r²SCAN+rVV10 is typically 20 to 30% too narrow, by our tests.", "With spin–orbit coupling a gap in r²SCAN+rVV10 is usually too narrow, so it needn't be nearer the real one than the gap without."], "structure": {"cell": {"a": 4.692, "c": 41.762}, "sites": [["Tl", "6c", 0, 0, 0.197], ["La", "6c", 0, 0, 0.3774], ["Te", "6c", 0, 0, 0.0941], ["S", "6c", 0, 0, 0.3079]], "relaxed_in": "r²SCAN+rVV10", "starting_structure": "a calculated one from the Alexandria database"}, "values": {"r²SCAN_gap_without_the_coupling_eV": 1.56, "r²SCAN_gap_with_the_coupling_eV": 1.45, "valence_top_at": "Γ", "conduction_bottom_at": "near k = (0.22, 0.39, 1.01)", "valence_spin_splitting_meV": 0, "valence_spin_splitting_coefficient_α_eV_Å": 0, "conduction_spin_splitting_meV": 0, "conduction_spin_splitting_coefficient_α_eV_Å": 0}, "ground_state": {"method": "r²SCAN+rVV10", "program": "dft", "energy_above_hull_meV_per_atom": 31, "magnetic_order": "none"}, "notes_on_the_results": {"notes": ["Without the coupling, neither edge is a threefold level that lies clear of the other bands, so no split-off energy is given."]}, "run_times": {"this_property": ["r²SCAN single point, 2 runs (8 atoms): 7 s (49 k-points) and 11 s (169 k-points) on 4 vCPUs (Intel Xeon).", "r²SCAN single point with band energies, 2 runs (8 atoms, 49 k-points): 13 s (bands at 36 k-points) and 16 s (bands at 39 k-points) on 4 vCPUs (Intel Xeon).", "r²SCAN+SOC single point with band energies (8 atoms, 49 k-points, with a search for the band edges over many further k-points): 24 s on 16 vCPUs (Intel Xeon).", "Together these used 9.5 vCPU-minutes."]}}